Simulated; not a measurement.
{"formula": "LiLaF4", "space_group": "I4_1/a", "property": "effective masses", "method": {"name": "r²SCAN without spin–orbit coupling or phonons, as the bare bands' conductivity masses, averaged over each edge's carriers at 300 K", "program": "The DFT code and BoltzTraP2 26.3.1"}, "notes": ["A carrier's mass is the harmonic mean over directions.", "The distance to the next band is the least at one k-point, among the states within 0.1 eV of the edge.", "Values are capped at 50 mₑ. A heavier mass is only rough, and the interpolation's noise can make it far too light.", "Coordinates of k are in the reciprocal axes of the conventional cell.", "The remaining notes are on the crystal's structure and ground state.", "The gap of a halide in r²SCAN is typically 25 to 35% too narrow, by our tests."], "caution": "Some of these results are doubtful; see the notes after them.", "structure": {"origin_choice": 2, "cell": {"a": 5.313, "c": 11.644}, "sites": [["Li", "4a", 0, 0.25, 0.125], ["La", "4b", 0, 0.25, 0.625], ["F", "16f", 0.1503, 0.0228, 0.7957]], "relaxed_in": "r²SCAN", "starting_structure": "a calculated one, made by putting other elements into a structure from the Materials Project or the Crystallography Open Database and relaxing it with the learned potential PET-OMat"}, "values": {"electron_mass_mₑ": "over 50", "electron_masses_by_direction_mₑ": {"in the ab plane": "over 50", "along c": "over 50"}, "electron_density_of_states_mass_mₑ": "over 50", "conduction_bottom_at": "near k = (0.4, 0.21, 0)", "distance_to_the_next_conduction_band_eV": 0.0, "hole_mass_mₑ": 9.5, "hole_masses_by_direction_mₑ": {"in the ab plane": 7.5, "along c": 21}, "hole_density_of_states_mass_mₑ": 23, "effective_density_of_valence_states_at_300_K_per_cm3": 2.8e+21, "valence_top_at": "Γ", "distance_to_the_next_valence_band_eV": 0.0}, "ground_state": {"method": "r²SCAN", "program": "dft", "energy_above_hull_meV_per_atom": 43, "magnetic_order": "none"}, "notes_on_the_results": {"notes": ["Electrons, whose edge lies at a point near k = (0.4, 0.21, 0): 160 mₑ in the ab plane and 130 along c, with a harmonic mean of 150. Their density-of-states mass, with all bands and valleys, is 69 mₑ. At the edge's own wavevector, the next band lies 0.02 eV higher. Among the states within 0.1 eV of the edge, that vertical distance falls to zero.", "Two bands meet at the valence top, to within 5 meV.", "HSE06 puts the conduction bottom at Γ, so the electrons' masses may differ from these.", "The remaining notes are on the crystal's structure and ground state.", "Learned potentials relaxed some other structures of this formula and put them higher, and DFT didn't calculate them, so one may still be lower."], "on_the_method": {"known_error": "We have no test on bands as narrow as its electrons' and holes', whose masses depend strongly on the functional, and whose real carriers often hop as small polarons."}}, "run_times": {"this_property": ["r²SCAN single point with band energies, 3 runs (12 atoms, 75 k-points): from 4 s (bands at 2 k-points) to 21 s (bands at 67 k-points) on 4 vCPUs (Intel Xeon), summing to 39 s.", "r²SCAN single point with band energies, 3 runs (12 atoms, 75 k-points): from 6 s to 17 s (both of those: bands at 320 k-points) on 16 vCPUs, summing to 40 s.", "BoltzTraP2, band interpolation and Boltzmann transport (12 atoms, 23 bands, 399 irreducible k-points): 20 s on 4 vCPUs (AMD EPYC).", "Together these used 15 vCPU-minutes."]}}